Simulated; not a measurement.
{"formula": "Fr3GaO3", "space_group": "C2/m", "property": "refractive index and optical absorption", "method": {"name": "r²SCAN+rVV10 by independent particles, moved to HSE06's gap, without excitons, local fields, phonons or spin–orbit coupling", "program": "dft", "known_error": "In our tests on 54 crystals with direct gaps over 1.2 eV, it missed the refractive index measured below the gap by 3% on average, while Abbe numbers were about a quarter too high, and absorption near the edge was often only half the measured."}, "notes": ["The onsets share the error of HSE06's gap. In our tests on 31 oxides and halides of Zn, Cd, Ga, In, Ge, Sn or Sb, HSE06's gap was nearly always narrower than the measured one, by 0.55 eV on average.", "The remaining notes are on the crystal's structure and ground state.", "Nearly all the compounds of Fr from which the hull is built are copies of like elements' compounds, so a missing competing phase is likelier than usual.", "The gap in r²SCAN+rVV10 is typically 20 to 30% too narrow, by our tests."], "structure": {"cell": {"a": 7.779, "b": 12.374, "c": 7.446, "beta": 106.86}, "sites": [["Fr", "4g", 0, 0.2063, 0], ["Fr", "4h", 0, 0.2565, 0.5], ["Fr", "4i", 0.3744, 0, 0.1681], ["Ga", "4i", 0.152, 0, 0.6542], ["O", "4i", 0.1038, 0, 0.3844], ["O", "8j", 0.2341, 0.3771, 0.2287]], "relaxed_in": "r²SCAN+rVV10", "starting_structure": "a guess, made by putting other elements into another crystal's structure, with its cell estimated from like compounds, by learned potentials and a fit to DFT's volumes"}, "values": {"refractive_index_at_long_wavelengths": 1.89, "electronic_permittivity": 3.57, "refractive_index_at_589_nm": 1.93, "refractive_index_at_589_nm_by_polarisation": {"at 36° from a": 1.9, "along b": 1.94, "at 53° from c": 1.96}, "birefringence_at_long_wavelengths": 0.049, "birefringence_at_589_nm": 0.056, "abbe_number": 28, "onset_of_direct_absorption_at_1_per_μm_eV": 3.86, "onset_above_band_gap_eV": 0.33, "onset_of_direct_absorption_at_10_per_μm_eV": 4.71, "direct_absorption_at_589_nm_per_μm": 0, "efficiency_of_an_ideal_solar_cell_0.5_μm_thick_by_direct_absorption_percent": 0.2}, "ground_state": {"method": "r²SCAN+rVV10", "program": "dft", "energy_above_hull_meV_per_atom": 0, "magnetic_order": "none"}, "notes_on_the_results": {"notes": ["Every transition is moved up by 0.81 eV, which makes the least direct gap 3.54 eV, as in HSE06. That is also its band gap.", "The transition across r²SCAN+rVV10's least direct gap, at Γ, is forbidden or nearly so: its Kane energy 2|p|²/m is under 0.01 eV. The first transition at that point whose mean Kane energy is 1 eV or more lies 0.20 eV higher.", "Direct absorption that is under 1 per μm, but can still matter in a thick piece, begins at the least direct gap of 3.54 eV.", "Some polarisation reaches 1 per μm at 3.77 eV, and at 3.92 eV all of them do, a spread of 0.15 eV. The first polarisation lies at 8° from a and the last at 3° from c, 79° apart.", "Up to 11 eV, the mean ε₂, smoothed by 0.1 eV, has a peak of 2.8 at 6.3 eV."]}, "run_times": {"this_property": ["HSE06 single point with band energies (14 atoms, 30 k-points, bands at 6 k-points): 28 s on 32 vCPUs (Intel Xeon).", "r²SCAN+rVV10 single point with independent-particle optics, 2 runs (14 atoms, 60 k-points): 56 s (1 k-point for the optics, 29 empty bands) and 14 min (63 empty bands, k·p interpolation between the k-points) on 4 vCPUs (Intel Xeon).", "Together these used 74 vCPU-minutes."]}}